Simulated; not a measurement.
{"formula": "Co3Pt12Cu", "space_group": "P4/mmm", "property": "magnetic ground state among collinear orders", "method": {"name": "r²SCAN", "program": "dft", "known_error": "On metals of V to Ni other than oxides and halides in our tests, it told rightly whether a magnet has a net moment or is an antiferromagnet in 82 of 96, made strong magnets' net moments 14% too large on average, and gave moments to 13 of 22 that have no magnetic order. Its competing phases and elements may have used any of our builds. Put on one zero, their energies agreed within 0.13 meV per atom in nine of ten, but about one magnetic run in fifty ended in another state."}, "notes": ["The moments are spins alone, and a site's is that within a sphere whose radius is about 0.4 of its atom's shortest bond.", "A label such as Co1 counts that element's sites, in the structure's order.", "The values with spin–orbit coupling rest on a further run, with no atom moved and the spins started along c. All the others leave it out.", "Moments that are too large can reverse the polarisation's sign, as they do in iron.", "In our tests r²SCAN made most magnetic metals' net moments too large, a few by over half. A weak moment can be several times too large, and even a large one may not be real."], "caution": "Some of these results are doubtful; see the notes after them.", "structure": {"cell": {"a": 3.871, "c": 15.455}, "sites": [["Co", "1a", 0, 0, 0], ["Co", "2g", 0, 0, 0.2512], ["Pt", "1c", 0.5, 0.5, 0], ["Pt", "1d", 0.5, 0.5, 0.5], ["Pt", "2h", 0.5, 0.5, 0.2501], ["Pt", "4i", 0, 0.5, 0.1252], ["Pt", "4i", 0, 0.5, 0.3747], ["Cu", "1b", 0, 0, 0.5]], "relaxed_in": "r²SCAN", "starting_structure": "a calculated one from the Alexandria database"}, "values": {"magnetic_order": "ferromagnetic", "kind_of_order_is_decided_in_this_method": false, "net_moment_μB_per_formula_unit": 9.2, "magnetisation_T": 0.46, "site_moments_μB": {"Co1": 2.29, "Co2": 2.3, "Pt1": 0.32, "Pt2": 0.09, "Pt3": 0.24, "Pt4": 0.29, "Pt5": 0.16}, "spin_polarisation_at_fermi_level_percent": -2, "with_spin_orbit": {"sizes_of_spin_moments_μB": {"Co": 2.29, "Pt": {"from": 0.07, "to": 0.27}}, "net_spin_moment_μB_per_formula_unit": 8.83}, "without_it_on_the_same_k_points": {"sizes_of_spin_moments_μB": {"Co": 2.3, "Pt": {"from": 0.07, "to": 0.28}}, "net_spin_moment_μB_per_formula_unit": 8.94}, "list_of_orders": [{"order": "parallel spins", "energy_meV_per_magnetic_atom": 0}, {"order": "spins opposed in none of the Co1–Co1 pairs at 3.87 Å, none of the Co1–Co2 pairs at 3.89 Å and all of the Co2–Co2 pairs at 7.70 Å", "energy_meV_per_magnetic_atom": 9.0}, {"order": "spins opposed in half of the Co1–Co1 pairs at 3.87 Å, none of the Co1–Co2 pairs at 3.89 Å and none of the Co2–Co2 pairs at 7.70 Å", "energy_meV_per_magnetic_atom": 17.4}, {"order": "spins opposed in all of the Co1–Co1 pairs at 3.87 Å, none of the Co1–Co2 pairs at 3.89 Å and none of the Co2–Co2 pairs at 7.70 Å", "energy_meV_per_magnetic_atom": 54}]}, "ground_state": {"method": "r²SCAN", "program": "dft", "energy_above_hull_meV_per_atom": 0}, "notes_on_the_results": {"notes": ["By their coarse meshes of k-points, the list's energies can be several meV off.", "The polarisation is averaged over about 0.1 eV, and is negative since it favours the minority spin.", "The magnetic order is undecided, since the lowest states are too close to rank with confidence. One of them has opposed spins and no net moment, and the values are for another.", "This is the lowest state found from 16 collinear starts. The list's distances and energies, per Co, are from rougher runs with fewer k-points, on the structure relaxed from parallel spins. With the two compared states relaxed and with the full k-points, the best other state lies 0.6 meV per Co higher. The list leaves out further states, from +19.8 up."]}}